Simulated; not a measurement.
{"formula": "Ca2HfTaP4", "space_group": "P2/m", "property": "optical response and colour of a metal", "method": {"name": "r²SCAN", "program": "dft", "known_error": "In our tests on 21 metals, its reflectance near 633 nm missed the measured one by 4 percentage points in the median, but by 19 to 28 in copper, TiN and AuAl₂, and in an earlier test by 38 in VN."}, "notes": ["The spectrum is that of independent particles, without local fields or spin–orbit coupling. The free electrons' damping isn't calculated, but taken as 0.1 eV. The transitions between bands are smeared by 0.1 eV, and their lifetimes, which would smooth peaks and dips, are left out.", "A reflectance is a flat surface's at normal incidence, and the colour is that of its mirror reflection in daylight. They and ε are means over polarisations. The film is free-standing and has that mean ε, and the sunlight is AM1.5G. The sphere is far smaller than the wavelength, and a value for a range is a mean over photon energy. The dip is the lowest clear local minimum from 390 to 750 nm, and its place is only rough.", "The lowest plasmon is taken as the first energy at which ε₁ rises through zero with an ε₂ under 2, or under 5 if that zero is sharp. The strongest peak of energy loss can lie far higher. Over 8 eV ε₁ often grazes zero, so the plasmon can be many eV wide, and another zero could have counted. Its energy hasn't been tested against measurement."], "structure": {"cell": {"a": 6.495, "b": 3.743, "c": 6.926, "beta": 108.08}, "sites": [["Ca", "1a", 0, 0, 0], ["Ca", "1e", 0.5, 0.5, 0], ["Hf", "1f", 0, 0.5, 0.5], ["Ta", "1g", 0.5, 0, 0.5], ["P", "2m", 0.2467, 0, 0.721], ["P", "2n", 0.2666, 0.5, 0.2817]], "relaxed_in": "r²SCAN", "starting_structure": "a calculated one from the Alexandria database"}, "values": {"unscreened_plasma_energy_of_free_electrons_eV": 3.69, "least_unscreened_plasma_energy_over_polarisations_eV": 2.61, "polarisation_of_plasmon_and_onset": "in the direction in which the crystal conducts best", "lowest_plasmon_eV": 17.73, "interband_onset_eV": null, "reflectance_percent": {"450 nm": 31, "550 nm": 37, "633 nm": 43, "650 nm": 43}, "permittivity_at_633_nm": {"ε1": 2.7, "ε2": 11}, "dip_in_reflectance": {"wavelength_nm": 420, "reflectance_percent": 29}, "interband_ε2": {"0.5 eV": 8.2, "0.75 eV": 8.4, "1 eV": 12, "1.25 eV": 12, "1.5 eV": 12, "2 eV": 10, "3 eV": 6.8, "5 eV": 10}, "colour_CIELAB": {"L*": 68, "a*": 3, "b*": 9, "C*": 9}, "sunlight_absorbed_by_an_opaque_piece_percent": 59, "daylight_through_a_10_nm_film_percent": 44, "width_of_hyperbolic_range_eV": 0.01, "absorption_of_a_small_sphere_in_water_um2_per_um3": {"400 to 700 nm": 16, "700 to 1350 nm": 7.2}, "mean_interband_ε2_from_800_to_2500_nm": 11}, "ground_state": {"method": "r²SCAN", "program": "dft", "energy_above_hull_meV_per_atom": 54, "magnetic_order": "none"}, "notes_on_the_results": {"notes": ["The free electrons' plasma energy is 3.69 eV (4.3 along b, 3.9 at 6° from a and 2.6 nearly perpendicular to the ab plane). The plasmon is given for light polarised in the direction in which the crystal conducts best. That polarisation's ε₁ first rises through zero at 1.13 eV, but with an ε₂ of 14 that is too damped to count as a plasmon. The lowest zero that is sharp, or has little loss, is the plasmon at 17.73 eV.", "Up to 8 eV, the mean ε₂ of the transitions between bands has local peaks of 12 at 1.2 eV and 11 at 4.2 eV. For light polarised in the direction in which the crystal conducts best, the ε₂ of the transitions between bands is already over 1 at 0.3 eV, the lowest energy that is looked at, so no onset is given. A clear window, in which it stays under 1 just above the plasmon, is looked for only where the plasmon lies under 5 eV.", "At 633 nm, by axis, ε is −3.0 + 14i along a, 0.77 + 12i along b and 10 + 6.5i perpendicular to the ab plane. Depending on the polarisation, the reflectance runs from 33 to 53%, a contrast of 20 points.", "Between 0.5 and 5 eV, a small sphere of it in water absorbs with its most prominent peak at 2.72 eV, where its cross-section for each volume is 20 μm² per μm³ and ε is 2.7 + 7.2i for the polarisation that absorbs most. By 5 eV that cross-section has risen further, to 39. The sphere's plasmon needs ε₁ near −3.5 and a small ε₂.", "From 0.65 eV to 1.12 eV, ε₁ is negative for one polarisation and positive for another, and that is the widest of several such stretches. But to count as hyperbolic it has to be larger in size than ε₂ in both, and no such range is 0.05 eV wide. Within that stretch it comes nearest at 0.75 eV, where ε is −14 + 13i along b and 5.5 + 5.0i at 29° from c."]}, "run_times": {"this_property": ["r²SCAN single point with independent-particle optics (8 atoms, 384 k-points, 192-point k-mesh for the optics, 108 bands, k·p interpolation between the k-points): 86 s on 4 vCPUs (AMD EPYC)."]}}